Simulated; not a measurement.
{"formula": "Pb3O4", "space_group": "Pbam", "property": "point defect", "of": {"defect": "Pb vacancy", "site": ["Pb", "4h", 0.0069, 0.3099, 0.5]}, "method": {"name": "r²SCAN supercell at one k-point, searched from several starting structures in PBEsol, corrected for its size, and set against HSE06's band edges", "program": "VASP 6.6.1, with our DFT code for the band edges and the permittivity, and pydefect 0.10.1 for the correction", "known_error": "This sort of defect wasn't checked systematically, but donors' levels deeper than 0.1 eV were 0.4 eV from measured ones on average, and anion vacancies' 0.6 eV; formation energies were 0.5 eV off for Schottky and Frenkel pairs, nearly all in halides, and a like calculation of neutral oxygen vacancies was 0.8 eV off."}, "notes": ["The band edges are HSE06's, by our DFT code, 1.9 eV apart. Aligned by the mean electrostatic potential, HSE06's valence-band top lies 0.33 eV below r²SCAN's, and its conduction-band bottom 0.20 eV above r²SCAN's, whose gap is 1.34 eV with the supercell's settings. These values leave out spin–orbit coupling, which narrows the ground state's gap by 0.05 eV. Unless it is said below, a deep level stays put while those edges move, so its depth changes by that edge's shift.", "Only the nearest neighbours are listed, so longer bonds may be left out.", "The remaining notes are on the crystal's structure and ground state.", "The gap in r²SCAN is typically 20 to 30% too narrow, by our tests."], "caution": "Some of these results are doubtful; see the notes after them.", "structure": {"cell": {"a": 6.951, "b": 9.947, "c": 3.449}, "sites": [["Pb", "2a", 0, 0, 0], ["Pb", "4h", 0.0069, 0.3099, 0.5], ["O", "4g", 0.1494, 0.1907, 0], ["O", "4h", 0.1561, 0.9078, 0.5]], "relaxed_in": "r²SCAN", "starting_structure": "a calculated one from the Materials Project"}, "values": {"stable_charges": null, "transition_levels": null, "formation_energy_with_fermi_level_at_valence_band_top_eV": null, "formation_energy_with_fermi_level_in_mid_gap_eV": null}, "ground_state": {"method": "r²SCAN", "program": "our DFT code", "energy_above_hull_meV_per_atom": 35, "magnetic_order": "none"}, "notes_on_the_results": {"notes": ["Charges from +2 to −2 were calculated, in a supercell of 56 atoms whose images lie 9.8 Å apart. There, at one mean-value k-point, away from Γ, VASP relaxed 15 defect structures with PBEsol, and then, with r²SCAN, the best at each charge that the defect held. A relaxation stops, often at its first step in the second functional, once it is predicted to gain under 4 meV more in the first or 8 meV in the second, and that gain is counted. One that runs out of steps may have up to 50 meV left. The size correction (after Kumagai and Oba) uses a static permittivity of 17 to 33 by axis. Of two sites it is on the one that is lowest at a charge of 0, by 3.30 eV in PBEsol. Its other charges were started only there, and on another site its levels may differ.", "The defect's levels aren't settled, since at a charge of +2 the whole cell rearranged. Started from the same rearrangement, the perfect supercell falls by 0.37 eV in PBEsol, so at the search's rough settings the crystal itself isn't stable.", "The study goes on without counting those runs of the defect, so none of the numbers below is settled. That leaves no calculated state at a charge of +2, though one there may be stable. It may lie far lower, so any formation energy below may be far too high, and any charge beyond those that were calculated is a guess. As the Fermi level rises through the gap, the defect's charge goes from 0 to −2. (0/−2) isn't settled: at a charge of −1, its hole might trap itself in so polar a crystal, and no distortion that would trap it was calculated. Whatever that state's energy, the charges 0 and −2 cross 0.47 eV above the valence-band top and 1.40 eV below the conduction-band bottom. The charge of 0 may not be stable at all, since the state at a charge of −1 may lie lower.", "At a charge of 0, one Pb atom nearby moves 1.1 Å, to lie between two empty sites, and then has 5 O at 2.11 to 2.21 Å. At a charge of −2, its 4 nearest O (at first 2.32 to 2.54 Å away) move by up to 0.3 Å outwards.", "Formation energy, not settled: 0.68 eV with the Fermi level in mid-gap (1.62 eV at the valence-band top and −1.19 eV at the conduction-band bottom), with a chemical potential, counted from the element at 0 K, of −2.00 eV for Pb, in equilibrium with solid PbO from the Materials Project. By these energies the crystal can't form from O₂ at 1000 K and 1 bar (−1.10 eV for O), so, of the growths that its competing phases allow, the one that needs the least of that gas is taken, whether or not it is the best. Where the energy is below zero, the defect would form until it had moved the Fermi level. These energies put the crystal 9 meV per atom above its competing phases of other formulas, which is within the functional's error, so it is taken as level with them, which narrows the chemical potentials' range or fixes them.", "At a charge of +2 and 0 at least one starting structure didn't settle, or rearranged the whole cell, and is left out.", "These further numbers aren't settled. A state at a charge of −1 isn't counted, since a carrier might trap itself more deeply. A state at a charge of +2 isn't counted, since the whole cell rearranged. If they are counted, then by r²SCAN's own states, at +2, 0, −1 and −2, the metastable (−1/−2) lies 0.40 eV above the valence-band top, and the uncounted state at a charge of +2 misses being stable by 0.07 eV. A rearranged cell's energy may include the 0.37 eV that the perfect supercell gains too.", "The remaining notes are on the crystal's structure and ground state.", "The crystal lies 35 meV per atom above another structure of this formula, a measured one (COD 9012124) in space group P4_2/mbc."]}, "run_times": {"this_property": ["Our DFT code, r²SCAN single point (14 atoms, 40 k-points): 8 s on 4 vCPUs (AMD EPYC).", "Our DFT code, HSE06 single point with band energies (14 atoms, 72 k-points, bands at 1 k-point): 69 s on 16 vCPUs (AMD EPYC).", "Our DFT code, r²SCAN single point with band energies (14 atoms, 72 k-points, bands at 4 k-points): 8 s on 4 vCPUs (AMD EPYC).", "Our DFT code, r²SCAN DFPT Γ-point phonons, permittivity and Born charges with their ground state (14 atoms, 60 k-points, further k-points of its own for the field's response): 47 s on 16 vCPUs (AMD EPYC).", "pydefect, finite-size charge corrections, 14 runs: 2 to 3 s each on 4 vCPUs (AMD EPYC), summing to 35 s.", "Its runs, timed or not, include those on the perfect crystal, and any on an element, but not those behind its hull of competing phases."]}}